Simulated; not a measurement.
{"formula": "YTe2", "space_group": "C2/m", "property": "orbital make-up of the electronic states", "method": {"name": "r²SCAN+rVV10, with Löwdin's projections of the states", "program": "our DFT code", "known_error": "In our tests on 61 crystals, our DFT code and VASP agreed within 0.05 eV on a centre and 1 point on a share nine times in ten, but another choice of orbitals often changes a share by 10 to 60% of itself, and typically moves a centre by 0.1 eV, or by 0.3 for an early metal's d and 0.7 for a metal's p."}, "notes": ["Our DFT code projects the states on free atoms' orbitals, made orthogonal by Löwdin's method, and our own script averages over energy, so counts and shares are approximate.", "A shell's centre is the mean energy of the middle 80% of its filled states, over all its element's atoms, and its marks are the means around their 10% and 90% points. Its count includes its share of the bonds, so a formally empty shell has one too.", "Energies are from the Fermi level, and states are counted down to −17 eV. A shell may have gaps between its marks, so its centre is a mean and needn't be a level. Weight in a distant band can pull a mark far out, and the centre too.", "Densities of states are of both spins, and are converged to about 5%, except beside narrow peaks and in dips. Those at the Fermi level are averaged over about 0.1 eV, so beside a steep edge they take in its tail.", "The rest of the states lies in shells that aren't named, such as most elements' outer s, or in no orbital, as between the atoms. Most metals' empty p shells aren't projected on, so their neighbours' counts and shares take in part of that weight.", "The d shell of Y is wide enough to take in part of the neighbours' states, so its weight in the filled states and at the Fermi level can be too high.", "These states are calculated without spin–orbit coupling, which would split Te 5p."], "caution": "The crystal's structure or ground state is in some doubt; see the notes after the results.", "values": {"filled_shells": {"Y 4d": {"electrons_per_atom": 2.0, "centre_eV": null, "lower_mark_eV": null, "upper_mark_eV": -0.9}, "Te 5s": {"electrons_per_atom": 1.8, "centre_eV": -11.14, "lower_mark_eV": -12.6, "upper_mark_eV": -8.8}, "Te 5p": {"electrons_per_atom": 4.4, "centre_eV": -2.74, "lower_mark_eV": -4.8, "upper_mark_eV": -1.0}}, "states_at_the_fermi_level_per_eV_per_atom": 0.1, "mean_states_per_eV_per_atom_in_ranges_from_the_fermi_level": {"−1.5 to 0 eV": 0.56, "−0.3 to 0 eV": 0.098, "0 to 0.3 eV": 0.11, "0 to 1.5 eV": 0.24}, "shares_at_the_fermi_level_percent": {"Te 5p": 69, "Y 4d": 26, "Te 5s": 3, "the rest": 2}, "states_at_the_fermi_level_per_eV_per_atom_of_its_element": {"Y 4d": 0.08, "Te 5s": 0.005, "Te 5p": 0.11}}, "structure": {"cell": {"a": 11.001, "b": 4.125, "c": 9.121, "beta": 120.07}, "sites": [["Y", "4i", 0.1658, 0, 0.1938], ["Te", "4i", 0.1375, 0, 0.5287], ["Te", "4i", 0.4144, 0, 0.113]], "relaxed_in": "r²SCAN+rVV10", "starting_structure": "a calculated one from the Alexandria database"}, "ground_state": {"method": "r²SCAN+rVV10", "program": "our DFT code", "energy_above_hull_meV_per_atom": 47, "magnetic_order": "none"}, "notes_on_the_results": {"notes": ["Part of Y 4d lies far down, among the s bands, which pull its lower mark down to −9.2 eV, and can pull its centre too, which comes out at −2.85 eV, so neither is given as a value.", "Within 1.5 eV of the Fermi level the density of states, per eV and atom and averaged over about 0.1 eV, is highest (1.11) at −0.95 eV. Within 1.5 eV of the Fermi level it is lowest (0.092) at −0.05 eV.", "The remaining notes are on the crystal's structure and ground state.", "Another structure of this formula, one from Alexandria in space group Immm, lies 26 meV per atom below the crystal.", "The ground state's bands, in r²SCAN+rVV10, touch or overlap only slightly, and that functional can close a real gap."]}, "run_times": {"this_property": ["Our DFT code, r²SCAN+rVV10 single point with density of states (6 atoms, 10×10×10 k-mesh, 18×18×18 k-mesh for the density of states): 47 s on 16 vCPUs (AMD EPYC)."]}}